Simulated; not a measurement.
{"formula": "NbCoGa5", "space_group": "P4/mmm", "property": "orbital make-up of the electronic states", "method": {"name": "r²SCAN, with Löwdin's projections of the states", "program": "our DFT code", "known_error": "In our tests on 61 crystals, our DFT code and VASP agreed within 0.05 eV on a centre and 1 point on a share nine times in ten, but another choice of orbitals often changes a share by 10 to 60% of itself, and typically moves a centre by 0.1 eV, or by 0.3 for an early metal's d and 0.7 for a metal's p."}, "notes": ["Our DFT code projects the states on free atoms' orbitals, made orthogonal by Löwdin's method, and our own script averages over energy, so counts and shares are approximate.", "A shell's centre is the mean energy of the middle 80% of its filled states, over all its element's atoms, and its marks are the means around their 10% and 90% points. Its count includes its share of the bonds, so a formally empty shell has one too.", "Energies are from the Fermi level, and states are counted down to −12 eV, or −17 for Nb 4d, Ga 4s and Ga 4p. A shell may have gaps between its marks, so its centre is a mean and needn't be a level. Weight in a distant band can pull a mark far out, and the centre too.", "Densities of states are of both spins, and are converged to about 5%, except beside narrow peaks and in dips. Those at the Fermi level are averaged over about 0.1 eV, so beside a steep edge they take in its tail.", "The rest of the states lies in shells that aren't named, such as most elements' outer s, or in no orbital, as between the atoms. Most metals' empty p shells aren't projected on, so their neighbours' counts and shares take in part of that weight.", "The remaining notes are on the crystal's structure and ground state.", "r²SCAN puts the magnetic metals Cr, Fe and Co too low in energy beside many of their compounds, so one that has been made can seem unstable, most of all where that element is among its competing phases."], "structure": {"cell": {"a": 4.067, "c": 6.417}, "sites": [["Nb", "1a", 0, 0, 0], ["Co", "1b", 0, 0, 0.5], ["Ga", "1c", 0.5, 0.5, 0], ["Ga", "4i", 0, 0.5, 0.2999]], "relaxed_in": "r²SCAN", "starting_structure": "a calculated one from the Alexandria database"}, "values": {"filled_shells": {"Nb 4d": {"electrons_per_atom": 4.5, "centre_eV": -3.06, "lower_mark_eV": -7.0, "upper_mark_eV": -0.5}, "Co 3d": {"electrons_per_atom": 8.1, "centre_eV": -2.15, "lower_mark_eV": -3.9, "upper_mark_eV": -0.9}, "Ga 4s": {"electrons_per_atom": 1.0, "centre_eV": -7.46, "lower_mark_eV": -10.9, "upper_mark_eV": -3.4}, "Ga 4p": {"electrons_per_atom": 2.1, "centre_eV": -4.63, "lower_mark_eV": -9.5, "upper_mark_eV": -1.3}}, "states_at_the_fermi_level_per_eV_per_atom": 0.42, "mean_states_per_eV_per_atom_in_ranges_from_the_fermi_level": {"−1.5 to 0 eV": 0.42, "−0.3 to 0 eV": 0.36, "0 to 0.3 eV": 0.48, "0 to 1.5 eV": 0.56}, "shares_at_the_fermi_level_percent": {"Nb 4d": 38, "Ga 4p": 33, "Co 3d": 16, "Ga 4s": 8, "the rest": 5}, "states_at_the_fermi_level_per_eV_per_atom_of_its_element": {"Nb 4d": 1.13, "Co 3d": 0.46, "Ga 4s": 0.049, "Ga 4p": 0.19}}, "ground_state": {"method": "r²SCAN", "program": "our DFT code", "energy_above_hull_meV_per_atom": 76, "magnetic_order": "none"}, "notes_on_the_results": {"notes": ["Within 1.5 eV of the Fermi level the density of states, per eV and atom and averaged over about 0.1 eV, is highest (0.80) at +0.50 eV. It stays above half of that from −0.03 to +1.28 eV. Within 1.5 eV of the Fermi level it is lowest (0.32) at −0.65 eV."]}, "run_times": {"this_property": ["Our DFT code, r²SCAN single point with density of states (7 atoms, 486 k-points, 2,560-point k-mesh for the density of states): 33 s on 4 vCPUs (AMD EPYC)."]}}